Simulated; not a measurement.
{"material": "amorphous SiO₂/largely crystalline HfO₂ with an oxide layer of 50% Dy and 50% Nb", "family": "dipole layers between amorphous silica and largely crystalline hafnia", "design": {"dopant": "Dy", "codopant": "Nb", "share": 50}, "added_cations_1e14_per_cm2": {"Dy": 3.63, "Nb": 3.63}, "method": "Learned potentials made this structure. NEP89 quenched the two films, and PET-MAD relaxed them, and then, with every mass set to 25 u, melted the middle of the stack at 5000 K, held it at 3200 K for 4.5 ps, cooled it to 1400 K in 9 ps and then to 100 K, and relaxed it. r²SCAN in our DFT code at 500 eV (PAW, Γ point, dipole correction) then relaxed it for up to 12 steps, towards 0.12 eV/Å. Atoms tagged 0 stayed where the potentials put them, and those tagged 2 moved as one body. The undoped stacks' and crystalline oxides' values were calculated beforehand in our DFT code, with the same PAW files. A threshold shift is the vacuum step of a blank, which is the same stack with a layer of HfO₂, less this stack's. The learned potential is poor for open 4f shells, so it melted Y in place of Dy, and only the DFT relaxation tells the two apart. There Dy is trivalent, with its 4f electrons held in the core, so their levels are left out of the gap.", "check_against_measurements": "This method missed its check: for six elements, differences between mean shifts were 0.32 V off, where 0.25 was allowed and predicting no change gives 0.44. That supports a large change's direction, and not its size. The other quantities are unchecked. Measured with Dy alone, in other stacks: about −0.25 V from a 1 nm cap, of which an unknown share reached the interface (Van Elshocht et al., Journal of Vacuum Science and Technology B 27, 209, 2009). No measured shift was compared for Nb.", "limits": "There is no silicon channel, gate metal or fixed charge, and the layer was put at the interface by hand. The potentials have no explicit long-range electrostatics. PET-MAD's energies favour large dipoles more than r²SCAN's do, so it probably exaggerates differences between layers. The slab's free faces can set its gap. The melt's height is fixed by an assumed volume for each oxide, which the added thickness mostly repeats.", "note": "This is one small glass. Its step scatters from glass to glass by 0.6 to 1.2 V, depending on the layer, so only the mean of many is a prediction. A state's shares are as our DFT code divides it among the atoms, and another division would give other shares.", "caution": "Some of these results are doubtful; see the notes after them.", "zero_of_the_shifts": "The blank only adds HfO₂ to HfO₂, which should shift nothing, yet its vacuum step lies 0.26 ± 0.05 V from that of the stack with no layer, for an unknown cause. So the zero of these shifts is unsure by about that much, and those from the blank were mostly more negative than the measured ones.", "threshold_shift_of_all_cells_V": {"mean": -0.308, "standard_error": 0.074, "cells": 126, "mean_from_the_stack_with_no_layer": -0.041}, "r2SCAN": {"vacuum_step_hafnia_less_silica_eV": -2.239, "slab_gap_eV": 2.68, "highest_filled_state_shares": {"Si": 0.04, "O": 0.95, "Hf": 0.0, "Dy": 0.01, "Nb": 0.0}, "lowest_empty_state_shares": {"Si": 0.0, "O": 0.3, "Hf": 0.06, "Dy": 0.0, "Nb": 0.63}, "threshold_shift_V": 0.699, "largest_force_left_eV_per_angstrom": 1.068, "dopants": {"Dy": {"effective_coordination_number": 5.94, "oxygen_bond_angstrom": 2.313, "share_of_its_oxygens_on_Si": 0.48, "share_of_its_oxygens_on_Hf": 0.48}, "Nb": {"effective_coordination_number": 4.62, "oxygen_bond_angstrom": 1.931, "share_of_its_oxygens_on_Si": 0.37, "share_of_its_oxygens_on_Hf": 0.53}}, "Si_O_Si_bridges": 41, "oxygens_on_one_Si": 14, "O_O_bonds": 0}, "structure_from_the_learned_potentials": {"cell_angstrom": [10.5, 10.5, 30.0], "elements": "Si O Si O O O O Si Si Si O Si Si O O O O O Si O O O Si Si O O Si O O Si Si O Si O O O O O Si O O Si O O O O O Si Si O O O O Si Si O O O O O O Si Si O O O O Si O Si O O O Hf Hf O Hf Hf O Hf Hf O O O O O O O O O Hf Hf Hf O O O O O O O Hf Hf Hf Hf O O O O Hf O O O Hf O O Hf O O O O O Hf O O O O O Hf O O O O Hf O Hf Hf Hf Hf O O O O O Hf Dy O O Nb O O Dy Nb O O O O Nb Dy Dy O O O Nb O O O O O", "tags": "111110010000110110011101010101100001001110000101001011000001110010111011222111211211211111222111121211121212111112122212112122121112111112111221111111111111111111111111", "positions_angstrom": [[6.386, 6.998, 9.827], [9.738, 10.426, 10.16], [2.042, 6.415, 11.762], [5.285, 1.872, 13.359], [7.213, 0.405, 10.064], [4.228, 0.771, 6.261], [3.615, 0.023, 8.615], [0.055, 6.765, 10.4], [8.544, 1.323, 6.377], [1.654, 8.799, 6.881], [7.317, 7.693, 6.358], [6.32, 3.353, 6.413], [7.068, 5.212, 12.304], [7.171, 3.005, 10.323], [10.498, 6.438, 8.802], [6.474, 6.066, 11.116], [9.296, 7.509, 10.987], [3.289, 8.769, 6.712], [4.272, 9.977, 7.23], [6.699, 8.464, 10.371], [1.101, 2.84, 11.952], [0.614, 3.121, 15.991], [1.027, 1.058, 6.092], [5.761, 2.901, 9.55], [3.034, 5.487, 8.278], [4.81, 1.95, 10.585], [7.544, 6.204, 7.001], [7.387, 6.155, 13.588], [8.376, 9.32, 8.241], [4.617, 1.16, 12.023], [8.523, 3.022, 11.223], [3.107, 3.1, 7.387], [0.102, 6.146, 7.222], [7.594, 2.522, 5.828], [7.888, 10.376, 5.961], [9.753, 2.717, 10.22], [9.104, 5.886, 6.694], [1.35, 9.315, 8.423], [2.313, 0.099, 13.854], [1.635, 1.093, 10.146], [1.37, 7.774, 10.986], [2.081, 4.222, 7.922], [1.308, 1.248, 7.698], [0.946, 4.78, 6.915], [2.177, 1.953, 5.314], [2.83, 9.173, 14.393], [8.712, 1.345, 8.021], [6.852, 9.807, 11.217], [7.343, 9.203, 6.961], [6.665, 4.953, 6.42], [8.632, 2.081, 12.584], [1.139, 9.95, 5.834], [5.471, 10.269, 11.926], [4.018, 5.606, 9.55], [8.544, 0.18, 9.145], [5.803, 9.532, 7.353], [6.145, 2.661, 7.891], [0.892, 7.412, 6.573], [7.179, 6.339, 8.579], [8.474, 4.532, 11.848], [1.49, 3.628, 9.314], [0.889, 2.575, 10.399], [2.012, 0.276, 8.809], [4.918, 3.121, 5.576], [3.292, 5.763, 10.988], [10.025, 1.533, 5.732], [3.162, 0.687, 12.578], [8.413, 5.823, 14.752], [4.963, 4.301, 9.55], [3.613, 2.255, 6.087], [4.848, 6.972, 9.321], [7.904, 9.824, 12.478], [2.157, 9.632, 22.837], [9.163, 7.961, 23.967], [0.424, 5.524, 22.359], [9.277, 9.912, 18.858], [9.184, 2.638, 21.763], [8.68, 3.17, 16.371], [9.172, 4.535, 22.865], [6.105, 9.145, 16.778], [5.702, 7.848, 20.17], [7.413, 6.716, 24.095], [3.061, 3.658, 13.589], [7.301, 1.095, 21.56], [5.661, 1.569, 23.542], [4.024, 3.212, 16.177], [4.064, 8.956, 20.554], [4.108, 6.308, 20.327], [2.446, 6.729, 13.285], [3.707, 1.324, 17.74], [3.904, 0.233, 23.374], [7.405, 0.233, 23.386], [5.66, 7.969, 23.961], [4.064, 1.078, 21.538], [7.43, 3.622, 21.31], [3.043, 6.849, 16.437], [0.301, 6.134, 16.893], [3.915, 9.155, 24.677], [7.447, 8.99, 20.456], [9.163, 1.565, 23.558], [0.57, 0.384, 19.674], [0.508, 5.158, 18.591], [3.882, 0.392, 19.571], [3.924, 5.528, 22.358], [2.222, 9.72, 19.115], [2.162, 1.569, 23.54], [7.358, 6.249, 20.317], [2.152, 7.062, 22.161], [7.335, 5.608, 18.315], [3.927, 3.626, 21.287], [9.224, 1.664, 19.975], [5.814, 7.086, 18.218], [2.182, 2.625, 21.748], [5.674, 4.542, 22.854], [2.21, 1.657, 19.929], [0.402, 0.231, 23.384], [5.654, 7.061, 22.155], [3.913, 6.714, 24.098], [5.879, 4.239, 18.101], [0.409, 9.151, 24.686], [2.258, 1.245, 15.105], [7.55, 0.531, 19.606], [7.403, 9.154, 24.686], [0.41, 8.863, 20.576], [2.172, 4.539, 22.856], [0.414, 6.71, 24.104], [0.008, 6.064, 20.37], [7.428, 5.525, 22.357], [0.444, 3.619, 21.259], [8.076, 9.076, 16.477], [7.861, 1.465, 17.694], [5.662, 9.634, 22.825], [5.597, 2.193, 17.288], [8.917, 7.154, 18.391], [9.466, 0.132, 16.934], [9.171, 7.902, 20.258], [5.67, 2.64, 21.742], [2.159, 7.964, 23.966], [5.952, 4.18, 12.806], [9.042, 4.297, 18.092], [0.464, 1.071, 21.614], [9.166, 7.058, 22.159], [9.157, 9.628, 22.84], [2.28, 7.964, 20.245], [7.2, 1.031, 13.97], [0.688, 5.557, 11.348], [0.744, 0.134, 13.383], [4.647, 3.828, 14.22], [9.493, 7.065, 14.708], [0.639, 1.146, 17.679], [3.849, 5.523, 18.106], [2.152, 2.351, 16.717], [5.744, 1.729, 19.498], [9.112, 1.403, 15.34], [6.795, 3.014, 15.736], [0.172, 9.052, 16.486], [9.652, 7.532, 16.539], [0.239, 2.405, 13.743], [10.072, 9.336, 11.864], [2.008, 6.576, 18.872], [5.931, 0.473, 16.059], [5.69, 9.757, 18.688], [3.589, 7.347, 14.811], [4.617, 5.674, 14.652], [9.077, 4.335, 14.755], [2.08, 3.952, 18.078], [7.836, 6.038, 16.295], [5.202, 8.238, 15.314]]}, "structure_after_r2SCAN": {"cell_angstrom": [10.5, 10.5, 30.0], "elements": "Si O Si O O O O Si Si Si O Si Si O O O O O Si O O O Si Si O O Si O O Si Si O Si O O O O O Si O O Si O O O O O Si Si O O O O Si Si O O O O O O Si Si O O O O Si O Si O O O Hf Hf O Hf Hf O Hf Hf O O O O O O O O O Hf Hf Hf O O O O O O O Hf Hf Hf Hf O O O O Hf O O O Hf O O Hf O O O O O Hf O O O O O Hf O O O O Hf O Hf Hf Hf Hf O O O O O Hf Dy O O Nb O O Dy Nb O O O O Nb Dy Dy O O O Nb O O O O O", "tags": "111110010000110110011101010101100001001110000101001011000001110010111011222111211211211111222111121211121212111112122212112122121112111112111221111111111111111111111111", "positions_angstrom": [[6.356, 7.085, 9.747], [9.759, 10.44, 10.133], [2.113, 6.476, 11.754], [5.22, 2.04, 13.263], [7.244, 0.451, 10.071], [4.228, 0.771, 6.261], [3.615, 0.023, 8.615], [0.088, 6.757, 10.395], [8.544, 1.323, 6.377], [1.654, 8.799, 6.881], [7.317, 7.693, 6.358], [6.32, 3.353, 6.413], [7.074, 5.282, 12.152], [7.174, 3.036, 10.262], [10.498, 6.438, 8.802], [6.423, 6.206, 11.066], [9.318, 7.493, 10.964], [3.289, 8.769, 6.712], [4.272, 9.977, 7.23], [6.616, 8.555, 10.314], [1.198, 2.897, 11.848], [0.666, 2.961, 15.937], [1.027, 1.058, 6.092], [5.773, 2.954, 9.488], [3.034, 5.487, 8.278], [4.841, 1.968, 10.467], [7.544, 6.204, 7.001], [7.517, 6.111, 13.464], [8.376, 9.32, 8.241], [4.687, 1.258, 11.917], [8.55, 3.057, 11.106], [3.107, 3.1, 7.387], [0.102, 6.146, 7.222], [7.594, 2.522, 5.828], [7.888, 10.376, 5.961], [9.785, 2.75, 10.123], [9.104, 5.886, 6.694], [1.35, 9.315, 8.423], [2.448, 0.182, 13.626], [1.628, 1.089, 10.133], [1.402, 7.795, 10.954], [2.081, 4.222, 7.922], [1.308, 1.248, 7.698], [0.946, 4.78, 6.915], [2.177, 1.953, 5.314], [3.122, 9.361, 14.251], [8.712, 1.345, 8.021], [6.946, 9.829, 11.205], [7.343, 9.203, 6.961], [6.665, 4.953, 6.42], [8.678, 2.123, 12.438], [1.139, 9.95, 5.834], [5.705, 10.467, 12.05], [4.039, 5.655, 9.508], [8.544, 0.18, 9.145], [5.803, 9.532, 7.353], [6.145, 2.661, 7.891], [0.892, 7.412, 6.573], [7.179, 6.339, 8.579], [8.463, 4.59, 11.674], [1.516, 3.65, 9.303], [0.907, 2.574, 10.329], [2.012, 0.276, 8.809], [4.918, 3.121, 5.576], [3.348, 5.824, 10.957], [10.025, 1.533, 5.732], [3.241, 0.675, 12.298], [8.739, 5.622, 14.353], [5.005, 4.366, 9.526], [3.613, 2.255, 6.087], [4.828, 7.038, 9.224], [8.039, 9.763, 12.409], [2.567, 9.5, 22.292], [9.573, 7.829, 23.422], [0.834, 5.392, 21.814], [9.661, 9.691, 18.383], [9.597, 2.504, 21.218], [9.007, 2.936, 16.121], [9.582, 4.402, 22.319], [6.404, 8.885, 16.301], [6.071, 7.742, 19.638], [7.823, 6.584, 23.55], [2.991, 3.946, 13.438], [7.68, 0.97, 21.026], [6.071, 1.436, 22.996], [4.306, 3.138, 15.913], [4.446, 8.83, 20.096], [4.498, 6.255, 19.758], [2.626, 6.85, 13.246], [4.005, 1.109, 17.228], [4.314, 0.101, 22.829], [7.815, 0.1, 22.841], [6.07, 7.837, 23.416], [4.418, 0.965, 20.996], [7.835, 3.49, 20.758], [3.676, 7.629, 16.447], [0.823, 5.942, 16.278], [4.325, 9.023, 24.132], [7.848, 8.839, 19.964], [9.573, 1.432, 23.012], [0.939, 0.147, 19.192], [0.854, 5.049, 18.055], [4.251, 0.197, 19.062], [4.334, 5.395, 21.812], [2.617, 9.534, 18.622], [2.572, 1.436, 22.994], [7.763, 6.144, 19.803], [2.562, 6.93, 21.615], [7.71, 5.466, 17.87], [4.334, 3.506, 20.746], [9.63, 1.455, 19.482], [6.284, 7.019, 17.65], [2.59, 2.481, 21.185], [6.084, 4.409, 22.309], [2.562, 1.528, 19.329], [0.812, 0.098, 22.839], [6.064, 6.929, 21.61], [4.323, 6.582, 23.553], [6.255, 4.145, 17.638], [0.819, 9.018, 24.141], [2.422, 1.42, 14.752], [7.919, 0.339, 19.112], [7.813, 9.022, 24.141], [0.832, 8.684, 20.085], [2.582, 4.406, 22.311], [0.824, 6.578, 23.559], [0.433, 5.935, 19.863], [7.838, 5.393, 21.812], [0.849, 3.479, 20.708], [8.38, 8.855, 16.07], [8.272, 1.291, 17.288], [6.072, 9.502, 22.28], [5.863, 2.081, 16.865], [9.503, 6.909, 17.896], [9.762, -0.136, 16.411], [9.593, 7.765, 19.725], [6.07, 2.514, 21.194], [2.569, 7.832, 23.421], [5.852, 4.39, 12.696], [9.35, 4.165, 17.742], [0.902, 0.941, 21.084], [9.576, 6.926, 21.614], [9.567, 9.496, 22.295], [2.721, 7.748, 19.674], [7.226, 1.047, 13.742], [0.756, 5.596, 11.386], [0.879, 0.084, 13.246], [4.582, 3.91, 14.055], [9.855, 6.818, 14.187], [1.002, 0.814, 17.208], [4.241, 5.476, 17.255], [2.338, 2.167, 16.559], [6.091, 1.593, 18.985], [9.327, 1.196, 14.963], [7.112, 2.833, 15.386], [0.509, 8.865, 15.897], [10.08, 7.288, 16.013], [0.35, 2.398, 13.606], [10.159, 9.318, 11.797], [2.39, 6.355, 18.307], [6.245, 0.3, 15.741], [6.054, 9.59, 18.247], [3.865, 7.605, 14.643], [4.532, 5.63, 15.058], [9.345, 4.127, 14.4], [2.449, 3.82, 17.626], [8.293, 5.93, 15.914], [5.673, 8.198, 14.564]]}, "notes_on_the_results": {"known_limit": "Where our DFT code holds a lanthanide's 4f shell in the core, it uses pslibrary's PAW files with an added f projector. That projector was set by agreement with VASP, so a repeat in VASP isn't wholly independent. "}, "run_times": ["melt and quench of 2 cells with the learned potential PET-MAD, 64 runs (168 atoms): 1,987 to 5,715 s each on 4 vCPUs (AMD EPYC, Intel Xeon).", "r²SCAN relaxation in our DFT code, 127 runs (168 atoms): 121 to 622 s each on 16 vCPUs (AMD EPYC, Intel Xeon).", "HSE06 single point in our DFT code, 4 runs (168 atoms): 424 to 1,151 s each on 16 vCPUs (AMD EPYC, Intel Xeon)."]}